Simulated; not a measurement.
{"formula": "Mn4O7F", "space_group": "C2", "property": "relaxed structure and formation energy", "method": {"name": "r²SCAN+U (U = 1.7 eV on Mn)", "program": "dft", "known_error": "On oxides and halides with a U in our tests, it missed measured formation enthalpies by 0.03 eV per atom and volumes by 1% on average. Its competing phases and elements may have used any of our builds. Put on one zero, their energies agreed within 0.13 meV per atom in nine of ten, but about one magnetic run in fifty ended in another state."}, "notes": ["A learned potential took the relaxation's first steps, and DFT finished it. No distortion of lower symmetry was looked for, except any that an order of spins or orbitals brings, so the crystal may be unstable against one.", "The hull is built from a list of measured and predicted phases of these elements, in the same method. Most of those were relaxed by a learned potential and then loosely by DFT, which in a few left the potential's cell as it was.", "The energies of the metals with a U, and of O₂, F₂ and Cl₂, each have a shift that is fitted to measured formation enthalpies.", "In our tests on fluorides of Cr and Co, the method favoured the metal's higher valence by about 0.2 eV per metal atom, which bears on the energy above the hull.", "The states at the Fermi level are averaged over about 0.1 eV.", "A label such as Mn1 counts that element's sites, in the structure's order.", "The formation energy is relative to Mn's fitted energy, O₂'s fitted energy and F₂'s fitted energy.", "r²SCAN+U can choose the wrong magnetic order, or give one to a crystal that really has none."], "caution": "Some of these results are doubtful; see the notes after them.", "structure": {"cell": {"a": 9.767, "b": 10.722, "c": 4.38, "beta": 90.22}, "sites": [["Mn", "2a", 0, 0, 0], ["Mn", "2a", 0, 0.4969, 0], ["Mn", "2b", 0, 0.2466, 0.5], ["Mn", "2b", 0, 0.7493, 0.5], ["Mn", "4c", 0.2432, 0.6386, 0.0225], ["Mn", "4c", 0.2446, 0.9005, 0.486], ["O", "4c", 0.0845, 0.8788, 0.7305], ["O", "4c", 0.085, 0.626, 0.7723], ["O", "4c", 0.0878, 0.126, 0.7665], ["O", "4c", 0.0887, 0.3771, 0.731], ["O", "4c", 0.1626, 0.5126, 0.2388], ["O", "4c", 0.1639, 0.7626, 0.2764], ["O", "4c", 0.1655, 0.0175, 0.2247], ["F", "4c", 0.1779, 0.2646, 0.2376]], "relaxed_in": "r²SCAN+U (U = 1.7 eV on Mn)", "before_relaxation": {"source": "a calculated one from the Materials Project", "space_group": "C2", "cell": {"a": 9.966, "b": 10.94, "c": 4.461, "beta": 90.16}, "sites": [["Mn", "2a", 0, 0, 0], ["Mn", "2a", 0, 0.4964, 0], ["Mn", "2b", 0, 0.2469, 0.5], ["Mn", "2b", 0, 0.7485, 0.5], ["Mn", "4c", 0.2437, 0.6392, 0.0231], ["Mn", "4c", 0.2445, 0.9009, 0.4857], ["O", "4c", 0.0852, 0.8783, 0.7317], ["O", "4c", 0.0857, 0.6252, 0.7718], ["O", "4c", 0.0876, 0.1257, 0.7653], ["O", "4c", 0.0887, 0.3766, 0.7314], ["O", "4c", 0.1621, 0.5134, 0.2407], ["O", "4c", 0.1635, 0.7634, 0.2753], ["O", "4c", 0.1649, 0.0185, 0.2245], ["F", "4c", 0.1758, 0.2641, 0.2402]]}}, "values": {"formation_energy_eV_per_atom": -1.926, "energy_above_hull_meV_per_atom": 49, "band_gap_eV": 0.0, "states_at_fermi_level_per_eV_per_atom": 0.13, "unenhanced_sommerfeld_coefficient_mJ_per_K2_per_mol_of_atoms": 0.3, "density_g_per_cm3": 5.08, "volume_Å3_per_atom": 9.56, "magnetic_order": "ferromagnetic", "kind_of_order_is_decided_in_this_method": false, "net_moment_μB_per_formula_unit": 13.0, "dimensions_of_bonding": 3, "is_polar": true, "nearest_neighbours_Å": {"Mn–O": 1.83, "Mn–F": 1.93}, "neighbours": {"Mn1, Mn2 and Mn4": "6 O at 1.89 to 1.96 Å [MnO₆ octahedron, angles 80 to 98°]", "Mn3": "4 O (2 at 1.93 and 2 at 1.94 Å) and 2 F at 2.10 Å [MnO₄F₂ octahedron, angles 81 to 96°]", "Mn5 and Mn6": "5 O at 1.83 to 1.93 Å and 1 F at 1.93 to 2.04 Å [MnO₅F octahedron, angles 80 to 99°]", "O1, O2, O3 and O4": "3 Mn at 1.89 to 1.96 Å", "O5, O6 and O7": "3 Mn at 1.83 to 1.93 Å", "F": "3 Mn (1 at 1.93, 1 at 2.04 and 1 at 2.10 Å)"}, "shortest_distances_of_other_pairs_Å": {"Mn–Mn": 2.82}, "lowest_mixture_of_other_formulas": [{"formula": "MnO2", "space_group": "P4_2/mnm", "share_of_atoms": 0.875, "formation_energy_eV_per_atom": -1.836, "structure_is_from": "the Materials Project"}, {"formula": "MnF2", "space_group": "P4_2/mnm", "share_of_atoms": 0.125, "formation_energy_eV_per_atom": -2.953, "structure_is_from": "the Materials Project"}], "energy_above_that_mixture_meV_per_atom": 49}, "notes_on_the_results": {"notes": ["Through their 6 O, Mn1, Mn2 and Mn4 each share edges with 2 Mn, and corners with 8 Mn (Mn–O–Mn 127 to 133°). Through its 4 O and 2 F, Mn3 shares edges with 2 Mn, and corners with 8 Mn (Mn–O/F–Mn 126 to 129°). Through their 5 O and 1 F, Mn5 and Mn6 each share edges with 2 Mn, and corners with 8 Mn (Mn–O/F–Mn 126 to 135°).", "Another structure of this formula, one from the Materials Project in space group P1, lies 5 meV per atom above the crystal, which counts as a tie, and has nearly the same volume.", "Occupations of the d shells' natural orbitals, out of 1 for each spin, with U = 1.7 eV on Mn: Mn1, majority 0.99, 0.98 × 2, 0.56, 0.53 and minority 0.28 × 2, 0.12, 0.10, 0.09; Mn2, majority 0.99 × 3, 0.55, 0.53 and minority 0.29, 0.28, 0.13, 0.10 × 2; Mn3, majority 0.99 × 3, 0.96, 0.51 and minority 0.24, 0.12, 0.09, 0.05 × 2; Mn4, majority 0.99 × 2, 0.98, 0.54, 0.51 and minority 0.30, 0.28, 0.12, 0.11, 0.10. Other sites are left out.", "The electrons with a U may settle in several states, and this is the lowest that a search found in this cell.", "It has no gap, as the valence and conduction bands overlap, by at least 0.25 eV.", "The crystal comes out as a metal with its U, which suits insulators: a U favours moments, and an order of charges or orbitals that would open a gap can be missed."]}, "run_times": {"relaxation_and_ground_state": ["The learned potential PET-OMat, first guess at the structure, which DFT may not use (24 atoms): 8 s on 4 vCPUs (Intel Xeon).", "r²SCAN+U single point, 12 runs (24 atoms, spin-polarised): from 22 s (24 k-points, light settings) to 1.7 min (45 k-points) on 4 vCPUs (Intel Xeon), summing to 13 min.", "r²SCAN+U single point, 57 runs (spin-polarised): from 11 s (24 atoms, 120 k-points, light settings) to 4.5 min (48 atoms, 90 k-points) on 16 vCPUs, summing to 42 min.", "r²SCAN+U search for the lowest filling of the orbitals, 2 runs (24 atoms, 12 k-points, spin-polarised, light settings): 40 to 77 s each on 4 vCPUs (Intel Xeon).", "r²SCAN+U relaxation, 8 runs (spin-polarised): from 35 s (24 atoms, 168 k-points, 6 steps) to 11 min (48 atoms, 100 k-points, 11 steps) on 16 vCPUs, summing to 21 min.", "r²SCAN+U single point with band energies, 5 runs (24 atoms, 400 k-points, spin-polarised): from 35 s (bands at 11 k-points) to 2.8 min (bands at 15 k-points) on 16 vCPUs, summing to 7.5 min.", "Together these used 20 vCPU-hours."]}}